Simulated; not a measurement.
{"series": "Capture at the levels of v_O in α-Al₂O₃", "what_changes": "the charge", "about": "These values are gathered from the members' own records, and the series may have further members that aren't given here. A pair of members is compared in the methods that have both. The methods disagree on it if two put it in opposite orders, each by more than any stated margin, and it's otherwise too close to tell if one is within that margin. Signs are counted likewise. A percentage is null where the mean size is within the margin. Agreement between methods doesn't show that they're right.", "quantities": [{"quantity": "the level above the valence band, in eV", "methods_and_checks": ["DFT, in supercells of 120 to 224 sites, with the screened hybrid HSE06, r²SCAN with 1/ε∞ of exact exchange (DD-r²SCAN), the middle-range hybrid HISS and plain r²SCAN. Each has its own band edges and its own curves, along the line between the two charges' minima. A small v is a vacancy. HSE06's levels passed their lab check, missing 55 measured ones, mostly in Si, Ge and GaN, by 0.13 eV on average (10% of the gap), while HISS's and r²SCAN's failed it. HSE06's differences within a host missed by 0.14 eV, nearly their own mean size, its only three in oxides were about 0.4 eV too shallow, and no gate oxide or silicon nitride was checked."], "members": [{"member": "(+2/+1)", "HSE06": 3.48, "DD-r²SCAN": 4.54, "HISS": 4.19, "r²SCAN": 2.62}, {"member": "(+1/0)", "HSE06": 4.06, "DD-r²SCAN": 5.29, "HISS": 4.83, "r²SCAN": 3.32}, {"member": "(0/-1)", "note": "-1 is never the stable charge.", "HSE06": 7.9, "DD-r²SCAN": 9.06, "HISS": 8.68, "r²SCAN": 7.08}, {"member": "(-1/-2)", "note": "-1 is never the stable charge. Its own record has further notes. It's outside the gap in r²SCAN.", "HSE06": 7.83, "DD-r²SCAN": 9.11, "HISS": 8.62, "r²SCAN": 7.17}], "agreement": {"margin": 0.03, "all methods": {"on_each_member's_sign": {"agree": 4, "disagree": 0}, "on_each_pair's_order": {"agree": 5}}, "DD-r²SCAN against HSE06": {"on_each_member's_sign": {"agree": 4, "disagree": 0}, "on_each_pair's_order": {"agree": 5}, "mean_difference": 1.18, "mean_absolute_difference_as_percent_of_the_mean_size": 20.3, "mean_absolute_difference_in_changes_between_members_as_percent_of_their_mean_size": 4.3}, "HISS against HSE06": {"on_each_member's_sign": {"agree": 4, "disagree": 0}, "on_each_pair's_order": {"agree": 6, "disagree": 0}, "mean_difference": 0.762, "mean_absolute_difference_as_percent_of_the_mean_size": 13.1, "mean_absolute_difference_in_changes_between_members_as_percent_of_their_mean_size": 1.5}, "r²SCAN against HSE06": {"on_each_member's_sign": {"agree": 4, "disagree": 0}, "on_each_pair's_order": {"agree": 5}, "mean_difference": -0.77, "mean_absolute_difference_as_percent_of_the_mean_size": 13.2, "mean_absolute_difference_in_changes_between_members_as_percent_of_their_mean_size": 4.0}}}, {"quantity": "the mean of the two charges' relaxation energies, in eV", "methods_and_checks": ["DFT, in supercells of 120 to 224 sites, with the screened hybrid HSE06, r²SCAN with 1/ε∞ of exact exchange (DD-r²SCAN), the middle-range hybrid HISS and plain r²SCAN. Each has its own band edges and its own curves, along the line between the two charges' minima. A small v is a vacancy. These missed their lab check: 20 in HSE06, mostly in GaN, were too large by 0.17 eV on average (53% of their mean), as an offset and not a factor, though changes within a host were good to 28%."], "members": [{"member": "(+2/+1)", "HSE06": 1.56, "DD-r²SCAN": 1.63, "r²SCAN": 1.53}, {"member": "(+1/0)", "HSE06": 1.66, "DD-r²SCAN": 1.71, "HISS": 1.75, "r²SCAN": 1.61}, {"member": "(0/-1)", "note": "-1 is never the stable charge. HSE06's, DD-r²SCAN's, HISS's and r²SCAN's rest on an extended curve.", "HSE06": 1.76, "DD-r²SCAN": 1.85, "HISS": 1.88, "r²SCAN": 1.68}, {"member": "(-1/-2)", "note": "-1 is never the stable charge. Its own record has further notes. r²SCAN's rests on an extended curve.", "DD-r²SCAN": 1.57, "HISS": 1.57}]}, {"quantity": "the classical barrier to capturing an electron, in eV, where the level is in the gap and the curves give one under 2.5", "methods_and_checks": ["DFT, in supercells of 120 to 224 sites, with the screened hybrid HSE06, r²SCAN with 1/ε∞ of exact exchange (DD-r²SCAN), the middle-range hybrid HISS and plain r²SCAN. Each has its own band edges and its own curves, along the line between the two charges' minima. A small v is a vacancy. These missed their lab check: half of 16 in HSE06 were 0.12 to 2.3 eV where the measured activation energy is under 0.09, so a high one doesn't show that the real capture is slow."], "members": [{"member": "(+2/+1)", "note": "HISS's rests on an extended curve."}, {"member": "(+1/0)"}, {"member": "(0/-1)", "note": "-1 is never the stable charge. HSE06's, DD-r²SCAN's and r²SCAN's rest on an extended curve.", "DD-r²SCAN": 0.07}, {"member": "(-1/-2)", "note": "-1 is never the stable charge. Its own record has further notes.", "DD-r²SCAN": 0.05, "HISS": 0.09}]}, {"quantity": "the classical barrier to capturing a hole, in eV, where the level is in the gap and the curves give one under 2.5", "methods_and_checks": ["DFT, in supercells of 120 to 224 sites, with the screened hybrid HSE06, r²SCAN with 1/ε∞ of exact exchange (DD-r²SCAN), the middle-range hybrid HISS and plain r²SCAN. Each has its own band edges and its own curves, along the line between the two charges' minima. A small v is a vacancy. These missed their lab check: half of 16 in HSE06 were 0.12 to 2.3 eV where the measured activation energy is under 0.09, so a high one doesn't show that the real capture is slow."], "members": [{"member": "(+2/+1)"}, {"member": "(+1/0)"}, {"member": "(0/-1)", "note": "-1 is never the stable charge. HSE06's is over 2.5."}, {"member": "(-1/-2)", "note": "-1 is never the stable charge. Its own record has further notes. HSE06's is over 2.5."}]}]}